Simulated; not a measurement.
{"formula": "Ti6TaCo5", "space_group": "Immm", "property": "relaxed structure and formation energy", "method": {"name": "r²SCAN", "program": "dft", "known_error": "On magnetic metals in our tests, it missed measured formation enthalpies by 0.08 eV per atom and volumes by 2% on average. Its competing phases and elements may have used any of our builds. Put on one zero, their energies agreed within 0.13 meV per atom in nine of ten, but about one magnetic run in fifty ended in another state."}, "notes": ["A learned potential took the relaxation's first steps, and DFT finished it. No distortion of lower symmetry was looked for, except any that an order of spins or orbitals brings, so the crystal may be unstable against one.", "The values with spin–orbit coupling rest on a further run, with no atom moved and the spins started along c. All the others leave it out.", "The hull is built from a list of measured and predicted phases of these elements, in the same method. Most of those were relaxed by a learned potential and then loosely by DFT, which in a few left the potential's cell as it was.", "In our tests the cohesive energies of 22 transition metals missed by 0.4 eV per atom on average, and a compound carries its elements' errors in proportion.", "The states at the Fermi level are averaged over about 0.1 eV.", "A label such as Ti1 counts that element's sites, in the structure's order.", "The formation energy is relative to ω-Ti (lower in r²SCAN than its usual form), bcc Ta and ferromagnetic fcc Co (lower in r²SCAN than its usual form).", "Our list of phases has no other structure of this formula, so none was compared.", "r²SCAN puts the magnetic metals Cr, Fe and Co too low in energy beside many of their compounds, so one that has been made can seem unstable, most of all where that element is among its competing phases. In our tests, the formation energies of CoSb, Co₂P, Zr₂Co, HfCo₂, FeGe, FeSi and Cr₃Si lay about 0.1 to 0.2 eV per atom above measured ones, but those of Pt's alloys with Cr or Fe (CrPt₃, FePt, FePt₃ and Fe₃Pt) lay about as far below.", "r²SCAN can give a metal moments that are too large, or that the real one lacks, and can choose the wrong order."], "structure": {"cell": {"a": 4.287, "b": 6.069, "c": 12.859}, "sites": [["Ti", "4g", 0, 0.2582, 0], ["Ti", "8l", 0, 0.2466, 0.3304], ["Ta", "2b", 0, 0.5, 0.5], ["Co", "2c", 0.5, 0.5, 0], ["Co", "4i", 0, 0, 0.1687], ["Co", "4j", 0.5, 0, 0.331]], "relaxed_in": "r²SCAN", "before_relaxation": {"source": "a calculated one from the Alexandria database", "space_group": "Immm", "cell": {"a": 4.259, "b": 6.095, "c": 12.773}, "sites": [["Ti", "4g", 0, 0.2594, 0], ["Ti", "8l", 0, 0.2456, 0.33], ["Ta", "2b", 0, 0.5, 0.5], ["Co", "2c", 0.5, 0.5, 0], ["Co", "4i", 0, 0, 0.17], ["Co", "4j", 0.5, 0, 0.3305]]}}, "values": {"formation_energy_eV_per_atom": -0.255, "energy_above_hull_meV_per_atom": 86, "cohesive_energy_eV_per_atom": 5.23, "band_gap_eV": 0.0, "states_at_fermi_level_per_eV_per_atom": 0.56, "unenhanced_sommerfeld_coefficient_mJ_per_K2_per_mol_of_atoms": 1.33, "density_g_per_cm3": 7.57, "volume_Å3_per_atom": 13.94, "magnetic_order": "ferromagnetic", "kind_of_order_is_decided_in_this_method": true, "net_moment_μB_per_formula_unit": 2.72, "formation_energy_with_spin_orbit_eV_per_atom": -0.256, "band_gap_with_spin_orbit_eV": 0.0, "states_at_fermi_level_with_spin_orbit_per_eV_per_atom": 0.58, "dimensions_of_bonding": 3, "is_polar": false, "nearest_neighbours_Å": {"Ti–Co": 2.56, "Ti–Ta": 2.66}, "neighbours": {"Ti1": "6 Co (2 at 2.60, 2 at 2.62 and 2 at 2.68 Å), 2 Ta at 2.66 Å and 6 Ti (1 at 2.94, 4 at 3.06 and 1 at 3.13 Å)", "Ti2": "7 Co at 2.56 to 2.65 Å, 1 Ta at 2.67 Å and 6 Ti at 2.98 to 3.08 Å", "Ta": "8 Ti (4 at 2.66 and 4 at 2.67 Å) and 6 Co (2 at 3.03 and 4 at 3.05 Å)", "Co1": "8 Ti (4 at 2.60 and 4 at 2.65 Å), 2 Ta at 3.03 Å and 4 Co at 3.05 Å", "Co2": "8 Ti (2 at 2.56, 4 at 2.64 and 2 at 2.68 Å), 4 Co (2 at 2.99 and 2 at 3.03 Å) and 2 Ta at 3.05 Å", "Co3": "8 Ti (2 at 2.58, 4 at 2.61 and 2 at 2.62 Å) and 6 Co (2 at 2.99, 2 at 3.03 and 2 at 3.05 Å)"}, "lowest_mixture_of_other_formulas": [{"formula": "TiCo", "space_group": "Pm-3m", "share_of_atoms": 0.833, "formation_energy_eV_per_atom": -0.408, "structure_is_from": "the Materials Project"}, {"formula": "Ta", "space_group": "P-42_1m", "share_of_atoms": 0.083, "formation_energy_eV_per_atom": -0.01, "lies_below_the_elements_reference": true, "structure_is_from": "the Materials Project"}, {"formula": "Ti", "share_of_atoms": 0.083}], "energy_above_that_mixture_meV_per_atom": 86}, "run_times": {"relaxation_and_ground_state": ["The learned potential PET-OMat, first guess at the structure, which DFT may not use (12 atoms): 8 s on 4 vCPUs (Intel Xeon).", "r²SCAN single point, 2 runs (12 atoms, spin-polarised): 19 s (72 k-points) and 71 s (243 k-points, light settings) on 4 vCPUs.", "r²SCAN relaxation, 3 runs (spin-polarised): from 22 s (12 atoms, 243 k-points, 5 steps) to 2.1 min (24 atoms, 5×5×5 k-mesh, 6 steps) on 16 vCPUs (Intel Xeon), summing to 3.2 min.", "r²SCAN single point, 6 runs (12 atoms, 243 k-points, light settings): from 8 s to 56 s (spin-polarised) on 4 vCPUs, summing to 3.1 min.", "r²SCAN single point, 23 runs (spin-polarised): from 10 s (12 atoms, 432 k-points, light settings) to 1.9 min (24 atoms, 240 k-points, light settings) on 16 vCPUs, summing to 21 min.", "r²SCAN single point with band energies (12 atoms, 540 k-points, bands at 220 k-points, spin-polarised): 46 s on 16 vCPUs (Intel Xeon).", "r²SCAN single point with density of states (12 atoms, 135 k-points, 1,080-point k-mesh for the density of states, spin-polarised): 41 s on 16 vCPUs (Intel Xeon).", "r²SCAN+SOC single point with density of states (12 atoms, 135 k-points, 1,080-point k-mesh for the density of states): 63 s on 16 vCPUs (Intel Xeon).", "Together these used 7.5 vCPU-hours."]}}